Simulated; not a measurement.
{"formula": "RaU(PO4)2", "space_group": "C2/c", "property": "Bader charges", "method": {"name": "r²SCAN+U (U = 1 eV on uranium), with Bader's analysis of the density", "program": "our DFT code", "known_error": "In our tests on over 100 crystals, our DFT code's and VASP's mean charges of an element differed by 0.01 e in the median, and by about 0.3 e at most, in perchlorates, where our DFT code's match a calculation with all the electrons."}, "notes": ["A Bader charge is not an oxidation state: in a salt it's usually smaller, and in an alloy it also counts how the atoms share the space.", "Our own script averages the atoms' charges, and gives any maximum of the density on a bond between two like atoms of a non-metal or metalloid to those atoms.", "The values leave out spin–orbit coupling.", "The remaining notes are on the crystal's structure and ground state.", "Nearly all the compounds of Ra from which the hull is built are copies of like elements' compounds, so a missing competing phase is likelier than usual.", "The ground state's moments on uranium are the spins alone, without the orbital moments that spin–orbit coupling brings. The real moments on uranium, and their order, may be quite different, or they may vanish.", "In our tests on UO₂, CeO₂ and CeF₃, the gap in r²SCAN+U was about 1 to 3 eV too narrow (against the measured gaps in Chen and Kaltsoyannis, J. Phys. Chem. C 126, 11426, 2022; Lukens et al., Chemical Science, 2023; and Itoh et al., Journal of Luminescence, 2009).", "With spin–orbit coupling a gap in r²SCAN+U is usually too narrow, so it needn't be nearer the real one than the gap without.", "r²SCAN+U can choose the wrong magnetic order, or give one to a crystal that really has none."], "caution": "The crystal's structure or ground state is in some doubt; see the notes after the results.", "structure": {"cell": {"a": 13.04, "b": 5.431, "c": 9.497, "beta": 102.86}, "sites": [["Ra", "4c", 0.25, 0.25, 0], ["U", "4e", 0, 0.1826, 0.25], ["P", "8f", 0.0874, 0.2606, 0.612], ["O", "8f", 0.0283, 0.1839, 0.9086], ["O", "8f", 0.1078, 0.4871, 0.1862], ["O", "8f", 0.1197, 0.2786, 0.4652], ["O", "8f", 0.1498, 0.0525, 0.7045]], "relaxed_in": "r²SCAN+U (U = 1 eV on uranium)", "starting_structure": "a guess, made by putting other elements into another crystal's structure, with its cell estimated from like compounds, by learned potentials and a fit to DFT's volumes"}, "values": {"mean_charges_e": {"Ra": 1.76, "U": 2.77, "P": 3.87, "O": -1.53}, "mean_basin_volumes_Å3": {"Ra": 27.3, "U": 16.0, "P": 2.7, "O": 14.4}}, "ground_state": {"method": "r²SCAN+U", "program": "our DFT code", "energy_above_hull_meV_per_atom": 0, "magnetic_order": "ferromagnetic", "kind_of_order_is_decided_in_this_method": false}, "notes_on_the_results": {"notes": ["The remaining notes are on the crystal's structure and ground state.", "The magnetic order is undecided, since the lowest states are too close to rank with confidence.", "An order of the f orbitals shifts atoms by up to 0.03 Å, which is averaged out in the structure that is given."]}, "run_times": {"this_property": ["Our DFT code, r²SCAN+U single point with Bader charges (24 atoms, 120 k-points, spin-polarised): 2.4 min on 16 vCPUs (Intel Xeon)."]}}